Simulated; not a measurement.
{"formula": "Au2SnBi", "space_group": "Pm", "property": "electric field gradients and quadrupole couplings", "method": {"name": "r²SCAN", "program": "dft", "known_error": "These runs use's own PAW data, which differ from the ground state's."}, "notes": ["Spin–orbit coupling is left out, which can move the gradients at and beside Au, Sn and Bi. In our tests it moved some heavy elements' by next to nothing, and Bi's in Bi₂Se₃ by over half."], "caution": "Some of these results are doubtful; see the notes after them.", "structure": {"cell": {"a": 4.227, "b": 4.009, "c": 5.742, "beta": 105.98}, "sites": [["Au", "1a", 0, 0, 0], ["Au", "1b", 0.3028, 0.5, 0.3813], ["Sn", "1a", 0.8305, 0, 0.4778], ["Bi", "1b", 0.4702, 0.5, 0.9013]], "relaxed_in": "r²SCAN", "starting_structure": "a calculated one, made by putting other elements into a structure from the Materials Project or the Crystallography Open Database and relaxing it with the learned potential PET-OMat"}, "values": {"sites": {"Au1": {"Vzz_1e21_V_per_m2": -2.79, "asymmetry": 0.73, "isotope": "197Au", "quadrupole_coupling_size_MHz": 36.9, "highest_NQR_line_MHz": 20.0}, "Au2": {"Vzz_1e21_V_per_m2": -5.62, "asymmetry": 0.51, "isotope": "197Au", "quadrupole_coupling_size_MHz": 74.3, "highest_NQR_line_MHz": 38.7}, "Sn": {"Vzz_1e21_V_per_m2": -3.99, "asymmetry": 0.9}, "Bi": {"Vzz_1e21_V_per_m2": -2.7, "asymmetry": 0.5, "Vzz_axis": "along b", "isotope": "209Bi", "quadrupole_coupling_size_MHz": 27.6, "highest_NQR_line_MHz": 4.5}}}, "ground_state": {"method": "r²SCAN", "program": "dft", "energy_above_hull_meV_per_atom": 44, "magnetic_order": "none"}, "notes_on_the_results": {"notes": ["The gradients are for atoms at rest. Vzz is the tensor's principal value of largest size. A coupling is the size of eQVzz/h, for the isotope's tabulated quadrupole moment Q (Stone, IAEA, INDC(NDS)-0833, 2021, and for Bi arXiv:2503.19488). A site's number counts its element's sites in the structure's order.", "At Bi, a coarser mesh of k-points changes the gradient by 5%.", "By Löwdin's projections in the DFT code, Bi's p orbital along the axis of Vzz holds 1.07 electrons, and the two across it 1.07 each on average. These counts move charge from anions to cations, so they compare only between sites with like neighbours, and to about 0.03 electron. In our tests an imbalance of under 0.2 electron followed the gradient poorly.", "The gradient at Au1 and Au2 is less sure than the known error says. Those of linear gold(I) were 11 to 38% too small, and those of square-planar gold(III) up to 1.9 mm/s off, most of all where the measured one is near zero.", "At Au1, Au2 and Sn, a coarser mesh of k-points may change the gradient by up to a quarter, or by 0.04 × 10²¹ V/m² where it is small.", "Where the asymmetry is near 1, Vzz's sign and axis say little.", "The remaining notes are on the crystal's structure and ground state.", "The crystal's relaxation began in space group Cm with 8 atoms in the primitive cell, and ended within 0.03 Å of the higher symmetry of space group Pm.", "Another structure of this formula, one from Alexandria in space group Pmmn, lies 44 meV per atom below the crystal."]}, "run_times": {"this_property": ["r²SCAN single point with electric field gradients (4 atoms, 10,640 k-points): 63 s on 16 vCPUs (Intel Xeon).", "r²SCAN single point with electric field gradients on a coarser k-mesh as a check (4 atoms, 4,200 k-points): 2.0 min on 4 vCPUs (Intel Xeon).", "r²SCAN single point (4 atoms, 2,244 k-points): 30 s on 16 vCPUs (AMD EPYC).", "Together these used 33 vCPU-minutes."]}}